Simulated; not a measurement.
{"formula": "La2Rh", "space_group": "Pnma", "property": "Bader charges", "method": {"name": "r²SCAN, with Bader's analysis of the density", "program": "our DFT code", "known_error": "In our tests on over 100 crystals, our DFT code's and VASP's mean charges of an element differed by 0.01 e in the median, and by about 0.3 e at most, in perchlorates, where our DFT code's match a calculation with all the electrons."}, "notes": ["Sites are numbered by element in the order of the structure's list, and are given only where an element's atoms differ by 0.05 e or more.", "A Bader charge is not an oxidation state: in a salt it's usually smaller, and in an alloy it also counts how the atoms share the space.", "Our own script averages the atoms' charges, and gives any maximum of the density on a bond between two like atoms of a non-metal or metalloid to those atoms.", "Electrons between the atoms, as in an electride, count as an atom's unless the density has a maximum there."], "values": {"mean_charges_e": {"La": 1.03, "Rh": -2.05}, "charges_of_unlike_sites_e": {"La1": 1.0, "La2": 1.05}, "mean_basin_volumes_Å3": {"La": 26.1, "Rh": 33.2}}, "structure": {"cell": {"a": 7.273, "b": 5.415, "c": 8.667}, "sites": [["La", "4c", 0.0124, 0.25, 0.162], ["La", "4c", 0.1269, 0.25, 0.6075], ["Rh", "4c", 0.2518, 0.25, 0.9463]], "relaxed_in": "r²SCAN", "starting_structure": "a calculated one from the Alexandria database"}, "ground_state": {"method": "r²SCAN", "program": "our DFT code", "energy_above_hull_meV_per_atom": 4, "magnetic_order": "none"}, "run_times": {"this_property": ["Our DFT code, r²SCAN single point with Bader charges (12 atoms, 280 k-points): 16 s on 16 vCPUs (Intel Xeon)."]}}